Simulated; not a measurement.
{"material": "amorphous SiO₂/largely crystalline HfO₂ with an oxide layer of 50% Be and 50% Ho, at 10.9×10¹⁴ cations/cm²", "family": "thinner and thicker dipole layers between amorphous silica and largely crystalline hafnia", "design": {"dopant": "Ho", "codopant": "Be", "share": 50, "cations": 12}, "added_cations_1e14_per_cm2": {"Be": 5.44, "Ho": 5.44}, "method": "Learned potentials made this structure. NEP89 quenched the two films, and PET-MAD relaxed them, and then, with every mass set to 25 u, melted the middle of the stack at 5000 K, held it at 3200 K for 4.5 ps, cooled it to 1400 K in 9 ps and then to 100 K, and relaxed it. r²SCAN in our DFT code at 500 eV (PAW, Γ point, dipole correction) then relaxed it for up to 12 steps, towards 0.12 eV/Å. Atoms tagged 0 stayed where the potentials put them, and those tagged 2 moved as one body. The undoped stacks' and crystalline oxides' values were calculated beforehand in our DFT code, with the same PAW files. A threshold shift is the vacuum step of a blank, which is the same stack with a layer of HfO₂, less this stack's. The learned potential is poor for open 4f shells, so it melted Y in place of Ho, and only the DFT relaxation tells the two apart. There Ho is trivalent, with its 4f electrons held in the core, so their levels are left out of the gap. The blank's layer has as many cations as this one. What HSE06 adds to the blank is taken from a blank with eight. No cell was tested for whether bonds still join the silica to the hafnia.", "check_against_measurements": "At this dose the method failed its check. With La, Al and Y, mean shifts from the blank were 0.37 V off, where predicting no shift gives 0.29, though the three came out in the measured order. From the stack with no layer, which wasn't the check's zero, they were 0.20 V off. The measured values were interpolated or scaled from other doses, and the other elements and quantities are unchecked at this one. No measured shift was compared for Be. No measured shift was compared for Ho.", "limits": "There is no silicon channel, gate metal or fixed charge, and the layer was put at the interface by hand. The potentials have no explicit long-range electrostatics. PET-MAD's energies favour large dipoles more than r²SCAN's do, so it probably exaggerates differences between layers. The slab's free faces can set its gap. The melt's height is fixed by an assumed volume for each oxide, which the added thickness mostly repeats.", "note": "This is one small glass. Its step scatters from glass to glass by 0.6 to 1.2 V, depending on the layer, so only the mean of many is a prediction. A state's shares are as our DFT code divides it among the atoms, and another division would give other shares.", "caution": "Some of these results are doubtful; see the notes after them.", "zero_of_the_shifts": "The blank only adds HfO₂ to HfO₂, which should shift nothing, yet its vacuum step lies 0.41 ± 0.05 V from that of the stack with no layer, for an unknown cause. So the zero of these shifts is unsure by about that much, and those from the blank were mostly more negative than the measured ones. This layer's mean shift is negative from the blank and positive from the stack with no layer, so the calculation doesn't show which way it moves a threshold.", "threshold_shift_of_all_cells_V": {"mean": -0.375, "standard_error": 0.075, "cells": 128, "mean_from_the_stack_with_no_layer": 0.035}, "r2SCAN": {"vacuum_step_hafnia_less_silica_eV": -2.465, "slab_gap_eV": 3.808, "highest_filled_state_shares": {"Si": 0.01, "O": 0.94, "Hf": 0.01, "Ho": 0.02, "Be": 0.01}, "lowest_empty_state_shares": {"Si": 0.0, "O": 0.4, "Hf": 0.59, "Ho": 0.0, "Be": 0.0}, "threshold_shift_V": 0.613, "largest_force_left_eV_per_angstrom": 0.107, "dopants": {"Be": {"effective_coordination_number": 3.36, "oxygen_bond_angstrom": 1.597, "share_of_its_oxygens_on_Si": 0.33, "share_of_its_oxygens_on_Hf": 0.78}, "Ho": {"effective_coordination_number": 5.16, "oxygen_bond_angstrom": 2.222, "share_of_its_oxygens_on_Si": 0.21, "share_of_its_oxygens_on_Hf": 0.83}}, "Si_O_Si_bridges": 41, "oxygens_on_one_Si": 14, "O_O_bonds": 0}, "structure_from_the_learned_potentials": {"cell_angstrom": [10.5, 10.5, 29.0], "elements": "Si O O O O O O Si O Si O O Si O Si Si O O O O O O O Si O Si Si Si O Si O O Si O Si O O O Si Si O O O O O O Si Si O O O O O O Si Si O O O O O Si Si O O O O Si O Si O Si Hf O O Hf O O Hf Hf Hf O O Hf O O Hf O O O O O O Hf Hf O O Hf O O O O O O O O Hf O O Hf O O Hf Hf O O Hf O O O O O O Hf O Hf O O O Hf O O O Hf Hf Hf Hf O O O O O Hf Hf Ho Be Ho Be O O O O O Ho O O Be O Ho O O Be Ho O Ho O Be O O O Be", "tags": "111010101010111010011001010101100011111010010110000111001101001101000001211112221112221121212212111211121112221221221211222121111212212121212222111111111111111111111111111", "positions_angstrom": [[7.334, 4.632, 11.909], [6.254, 9.191, 9.912], [7.045, 8.399, 14.907], [4.388, 4.452, 5.948], [2.188, 7.858, 11.738], [7.135, 4.186, 5.881], [0.223, 2.598, 12.106], [8.097, 5.47, 6.256], [7.018, 3.292, 12.69], [2.338, 1.19, 5.692], [6.403, 1.244, 9.704], [5.652, 2.505, 7.325], [5.848, 7.699, 9.494], [7.179, 6.777, 9.56], [2.043, 6.508, 12.629], [0.326, 8.301, 8.317], [6.207, 5.719, 12.232], [5.387, 7.601, 7.926], [7.51, 8.94, 6.859], [8.508, 0.558, 14.2], [0.003, 9.283, 11.41], [2.685, 3.723, 7.66], [7.8, 0.941, 7.45], [10.369, 2.675, 10.418], [9.202, 10.196, 5.304], [5.616, 7.584, 14.909], [0.176, 9.542, 5.635], [10.165, 5.334, 11.402], [9.549, 5.746, 5.556], [6.174, 0.04, 10.784], [10.159, 6.768, 10.726], [5.148, 8.707, 5.664], [6.307, 1.23, 8.097], [0.181, 9.492, 7.249], [1.539, 9.068, 10.887], [8.86, 5.126, 12.358], [9.422, 8.493, 9.176], [4.785, 7.201, 10.63], [7.317, 5.27, 8.97], [5.132, 10.328, 5.92], [8.296, 8.14, 11.908], [1.743, 5.409, 5.72], [5.978, 4.854, 8.162], [0.975, 2.334, 9.347], [0.517, 6.892, 7.527], [3.45, 1.795, 9.358], [1.172, 2.547, 13.443], [0.481, 6.482, 5.953], [0.49, 7.967, 5.167], [2.345, 2.781, 5.235], [3.814, 0.568, 5.375], [7.174, 10.497, 12.049], [1.556, 8.616, 9.326], [9.096, 1.76, 10.402], [2.765, 4.144, 6.09], [6.256, 7.944, 6.595], [7.432, 4.355, 10.289], [1.156, 3.77, 14.505], [8.501, 5.274, 7.832], [4.666, 0.311, 11.351], [6.557, 0.323, 5.257], [7.849, 10.387, 6.188], [4.915, 6.657, 12.172], [1.351, 6.987, 14.016], [1.267, 0.123, 5.063], [2.33, 10.434, 11.155], [5.297, 0.058, 7.546], [2.272, 2.344, 8.406], [1.971, 1.234, 7.276], [5.749, 4.013, 6.771], [7.004, 6.656, 5.976], [9.425, 8.197, 10.777], [10.031, 2.215, 23.502], [9.6, 1.137, 16.564], [4.415, 2.504, 18.748], [0.477, 2.396, 19.92], [9.878, 0.756, 19.51], [3.633, 3.964, 23.929], [2.191, 7.463, 22.407], [4.782, 5.712, 23.495], [3.142, 0.844, 18.578], [6.421, 3.767, 16.434], [7.529, 5.809, 18.228], [10.029, 5.715, 23.51], [6.031, 5.713, 21.91], [6.073, 0.462, 23.876], [8.222, 9.192, 13.618], [1.977, 4.064, 20.302], [8.882, 7.466, 23.937], [7.272, 0.377, 20.3], [8.885, 0.471, 23.937], [1.916, 0.596, 20.263], [8.882, 3.963, 23.932], [4.78, 9.21, 23.5], [5.991, 9.218, 19.821], [0.781, 9.208, 21.925], [3.036, 3.121, 16.315], [1.041, 2.36, 16.262], [1.339, 8.12, 16.203], [0.824, 3.966, 23.875], [7.248, 7.487, 20.22], [0.508, 1.391, 14.445], [6.768, 3.943, 20.144], [3.309, 9.211, 22.113], [9.926, 7.272, 19.6], [5.794, 6.092, 15.417], [0.651, 5.674, 19.777], [8.56, 2.216, 22.113], [0.825, 0.465, 23.875], [7.446, 7.465, 22.403], [4.87, 0.819, 14.34], [3.633, 7.463, 23.928], [10.032, 9.214, 23.512], [6.071, 5.847, 19.658], [8.559, 9.217, 22.126], [3.305, 5.713, 22.112], [3.516, 0.274, 13.143], [0.788, 2.214, 21.92], [7.274, 1.883, 18.179], [2.752, 9.123, 18.508], [0.779, 5.718, 21.923], [3.312, 2.212, 22.118], [6.074, 3.97, 23.875], [6.043, 2.004, 19.802], [3.634, 0.461, 23.931], [8.603, 0.337, 18.08], [10.039, 9.159, 14.81], [4.407, 0.288, 17.098], [9.868, 4.038, 19.55], [7.447, 0.466, 22.409], [2.049, 7.361, 20.25], [8.558, 5.716, 22.122], [6.073, 7.459, 23.871], [8.531, 7.55, 18.223], [7.444, 3.966, 22.403], [2.99, 9.372, 16.328], [4.78, 2.213, 23.508], [7.259, 9.2, 18.181], [6.034, 2.219, 21.925], [4.971, 5.352, 18.048], [0.823, 7.465, 23.885], [6.034, 9.209, 21.918], [2.195, 3.963, 22.402], [2.196, 0.462, 22.404], [8.259, 3.813, 17.612], [3.446, 0.749, 10.394], [5.002, 2.114, 16.022], [1.165, 8.505, 14.587], [9.483, 6.982, 16.534], [1.859, 0.51, 16.863], [4.524, 8.284, 15.844], [1.106, 5.282, 12.132], [5.141, 7.808, 13.31], [8.398, 1.782, 12.418], [2.636, 2.017, 13.051], [10.15, 4.264, 10.215], [9.812, 0.466, 15.059], [3.548, 5.899, 12.623], [0.681, 5.744, 15.873], [4.736, 0.274, 19.864], [9.838, 9.173, 17.743], [5.778, 5.161, 16.6], [0.729, 9.226, 19.602], [1.63, 2.436, 18.342], [3.134, 4.206, 18.227], [4.727, 7.594, 19.647], [10.274, 8.437, 16.34], [2.386, 9.56, 14.307], [10.222, 3.868, 16.678], [1.515, 5.667, 17.977], [3.243, 7.934, 19.406]]}, "structure_after_r2SCAN": {"cell_angstrom": [10.5, 10.5, 29.0], "elements": "Si O O O O O O Si O Si O O Si O Si Si O O O O O O O Si O Si Si Si O Si O O Si O Si O O O Si Si O O O O O O Si Si O O O O O O Si Si O O O O O Si Si O O O O Si O Si O Si Hf O O Hf O O Hf Hf Hf O O Hf O O Hf O O O O O O Hf Hf O O Hf O O O O O O O O Hf O O Hf O O Hf Hf O O Hf O O O O O O Hf O Hf O O O Hf O O O Hf Hf Hf Hf O O O O O Hf Hf Ho Be Ho Be O O O O O Ho O O Be O Ho O O Be Ho O Ho O Be O O O Be", "tags": "111010101010111010011001010101100011111010010110000111001101001101000001211112221112221121212212111211121112221221221211222121111212212121212222111111111111111111111111111", "positions_angstrom": [[7.375, 4.688, 11.926], [6.378, 9.204, 9.855], [7.214, 8.562, 14.824], [4.388, 4.452, 5.948], [2.264, 7.855, 11.664], [7.135, 4.186, 5.881], [0.229, 2.602, 12.065], [8.097, 5.47, 6.256], [6.994, 3.376, 12.734], [2.338, 1.19, 5.692], [6.426, 1.275, 9.702], [5.652, 2.505, 7.325], [5.898, 7.72, 9.473], [7.206, 6.775, 9.538], [2.134, 6.512, 12.558], [0.326, 8.301, 8.317], [6.327, 5.846, 12.245], [5.387, 7.601, 7.926], [7.51, 8.94, 6.859], [8.782, 0.651, 14.031], [0.042, 9.246, 11.424], [2.685, 3.723, 7.66], [7.8, 0.941, 7.45], [10.375, 2.674, 10.381], [9.202, 10.196, 5.304], [5.809, 7.71, 14.861], [0.176, 9.542, 5.635], [10.235, 5.314, 11.361], [9.549, 5.746, 5.556], [6.238, 0.035, 10.737], [10.181, 6.756, 10.71], [5.148, 8.707, 5.664], [6.307, 1.23, 8.097], [0.181, 9.492, 7.249], [1.571, 9.065, 10.857], [8.946, 5.078, 12.343], [9.432, 8.502, 9.177], [4.851, 7.281, 10.644], [7.322, 5.262, 8.967], [5.132, 10.328, 5.92], [8.309, 8.149, 11.873], [1.743, 5.409, 5.72], [5.978, 4.854, 8.162], [0.987, 2.292, 9.343], [0.517, 6.892, 7.527], [3.475, 1.808, 9.332], [1.295, 2.578, 13.306], [0.481, 6.482, 5.953], [0.49, 7.967, 5.167], [2.345, 2.781, 5.235], [3.814, 0.568, 5.375], [7.223, 10.541, 12.019], [1.568, 8.62, 9.302], [9.089, 1.782, 10.355], [2.765, 4.144, 6.09], [6.256, 7.944, 6.595], [7.448, 4.378, 10.312], [1.267, 3.785, 14.393], [8.501, 5.274, 7.832], [4.704, 0.236, 11.255], [6.557, 0.323, 5.257], [7.849, 10.387, 6.188], [5.01, 6.746, 12.181], [1.416, 7.006, 13.927], [1.267, 0.123, 5.063], [2.347, 10.442, 11.092], [5.297, 0.058, 7.546], [2.272, 2.344, 8.406], [1.971, 1.234, 7.276], [5.749, 4.013, 6.771], [7.004, 6.656, 5.976], [9.45, 8.18, 10.76], [10.285, 2.311, 23.335], [9.829, 1.185, 16.402], [4.618, 2.638, 18.672], [0.715, 2.491, 19.765], [10.136, 0.848, 19.35], [3.887, 4.06, 23.762], [2.444, 7.559, 22.24], [5.035, 5.808, 23.328], [3.382, 0.969, 18.418], [6.6, 3.851, 16.34], [7.723, 5.917, 18.062], [10.283, 5.81, 23.344], [6.285, 5.809, 21.743], [6.327, 0.558, 23.709], [8.409, 9.279, 13.513], [2.23, 4.162, 20.135], [9.135, 7.562, 23.77], [7.52, 0.467, 20.147], [9.138, 0.567, 23.77], [2.163, 0.697, 20.11], [9.136, 4.059, 23.765], [5.034, 9.306, 23.334], [6.238, 9.318, 19.659], [1.034, 9.304, 21.758], [3.231, 3.203, 16.165], [1.2, 2.422, 16.13], [1.554, 8.17, 16.105], [1.078, 4.062, 23.708], [7.503, 7.582, 20.06], [0.806, 1.365, 14.338], [7.032, 4.039, 19.966], [3.562, 9.307, 21.946], [10.181, 7.362, 19.473], [6.041, 6.212, 15.325], [0.891, 5.762, 19.622], [8.814, 2.312, 21.946], [1.078, 0.56, 23.708], [7.7, 7.561, 22.236], [4.952, 0.899, 14.168], [3.886, 7.558, 23.761], [10.286, 9.31, 23.345], [6.298, 5.945, 19.498], [8.813, 9.313, 21.959], [3.559, 5.809, 21.945], [3.577, 0.346, 13.006], [1.041, 2.309, 21.753], [7.541, 1.979, 18.048], [3.003, 9.224, 18.37], [1.033, 5.813, 21.756], [3.565, 2.308, 21.952], [6.328, 4.065, 23.708], [6.284, 2.106, 19.631], [3.887, 0.557, 23.764], [8.849, 0.42, 17.933], [10.24, 9.223, 14.733], [4.604, 0.468, 16.902], [10.104, 4.138, 19.423], [7.701, 0.562, 22.242], [2.306, 7.455, 20.084], [8.812, 5.812, 21.955], [6.326, 7.555, 23.704], [8.762, 7.643, 18.116], [7.698, 4.062, 22.236], [3.181, 9.466, 16.189], [5.034, 2.309, 23.341], [7.5, 9.298, 18.03], [6.288, 2.315, 21.758], [5.163, 5.46, 17.923], [1.077, 7.561, 23.718], [6.288, 9.305, 21.751], [2.449, 4.058, 22.236], [2.45, 0.558, 22.237], [8.433, 3.918, 17.514], [3.474, 0.724, 10.318], [5.166, 2.247, 15.786], [1.34, 8.53, 14.5], [9.699, 7.053, 16.433], [2.051, 0.586, 16.765], [4.755, 8.371, 15.869], [1.211, 5.281, 12.039], [5.231, 7.915, 13.3], [8.362, 1.872, 12.33], [2.752, 2.121, 12.809], [10.194, 4.264, 10.161], [10.072, 0.477, 14.904], [3.656, 5.957, 12.634], [0.838, 5.791, 15.774], [4.997, 0.366, 19.662], [10.084, 9.248, 17.638], [6.005, 5.265, 16.494], [0.998, 9.318, 19.44], [1.846, 2.545, 18.183], [3.347, 4.292, 18.043], [4.975, 7.698, 19.509], [10.496, 8.498, 16.24], [2.56, 9.56, 14.194], [10.375, 3.935, 16.573], [1.719, 5.73, 17.812], [3.496, 8.026, 19.244]]}, "notes_on_the_results": {"known_limit": "Where our DFT code holds a lanthanide's 4f shell in the core, it uses pslibrary's PAW files with an added f projector. That projector was set by agreement with VASP, so a repeat in VASP isn't wholly independent. "}, "run_times": ["melt and quench of 2 cells with the learned potential PET-MAD, 64 runs (171 atoms): 2,297 to 5,352 s each on 4 vCPUs (AMD EPYC, Intel Xeon).", "r²SCAN relaxation in our DFT code, 128 runs (171 atoms): 134 to 730 s each on 16 vCPUs (AMD EPYC, Intel Xeon).", "HSE06 single point in our DFT code, 4 runs (171 atoms): 404 to 484 s each on 16 vCPUs (AMD EPYC)."]}